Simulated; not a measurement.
{"formula": "Ho3ReO7", "space_group": "C222_1", "property": "refractive index and optical absorption", "method": {"name": "r²SCAN by independent particles, moved to HSE06's gap, without excitons, local fields, phonons or spin–orbit coupling", "program": "our DFT code", "known_error": "We have no test on magnets or with 4f electrons held in the core, and in our tests on 54 other crystals with direct gaps over 1.2 eV, it missed the refractive index measured below the gap by 3% on average."}, "notes": ["Spin–orbit coupling, which is left out, may change the gap and this spectrum.", "Spin–orbit coupling, which is left out, may lower the onsets.", "The onsets share the error of HSE06's gap. In our one test on a magnet of a 4d or 5d metal HSE06's gap was about 2 eV wider than the measured one, and in 44 magnetic insulators of 3d metals it missed by 0.7 eV on average.", "Coordinates of k are in the reciprocal axes of the conventional cell.", "The remaining notes are on the crystal's structure and ground state.", "Ho is calculated as trivalent, with its 4f electrons held in the core, so their moment and levels are left out. Its PAW file is pslibrary's, regenerated with an added f projector that was set by agreement with VASP.", "r²SCAN can choose the wrong magnetic order, or give one to a crystal that really has none."], "caution": "Some of these results are doubtful; see the notes after them.", "structure": {"cell": {"a": 7.448, "b": 10.408, "c": 7.343}, "sites": [["Ho", "4a", 0.04, 0, 0], ["Ho", "8c", 0.2315, 0.2679, 0.7575], ["Re", "4a", 0.5023, 0, 0], ["O", "4b", 0, 0.1303, 0.25], ["O", "4b", 0, 0.5754, 0.25], ["O", "4b", 0, 0.8634, 0.25], ["O", "8c", 0.1749, 0.3698, 0.0392], ["O", "8c", 0.2041, 0.3777, 0.4761]], "relaxed_in": "r²SCAN", "starting_structure": "a calculated one from the Materials Project"}, "values": {"refractive_index_at_long_wavelengths": 2.11, "electronic_permittivity": 4.46, "refractive_index_at_589_nm": 2.24, "refractive_index_at_589_nm_by_polarisation": {"along a": 2.19, "along b": 2.32, "along c": 2.22}, "birefringence_at_long_wavelengths": 0.053, "birefringence_at_589_nm": 0.139, "abbe_number": null, "onset_of_direct_absorption_at_1_per_μm_eV": 2.03, "onset_above_band_gap_eV": 0.19, "onset_of_direct_absorption_at_10_per_μm_eV": 3.17, "direct_absorption_at_589_nm_per_μm": 1.7, "efficiency_of_an_ideal_solar_cell_0.5_μm_thick_by_direct_absorption_percent": 16.0}, "ground_state": {"method": "r²SCAN", "program": "our DFT code", "energy_above_hull_meV_per_atom": 27, "magnetic_order_without_4f_moments": "antiferromagnetic"}, "notes_on_the_results": {"notes": ["Every transition is moved up by 1.27 eV, which makes the least direct gap 1.88 eV, as in HSE06. The band gap in HSE06 is 1.85 eV, and without phonons nothing is absorbed between the two.", "The transition across r²SCAN's least direct gap, at the zone-boundary point k = (0, 0, 0.5), is forbidden or nearly so: its Kane energy 2|p|²/m is under 0.01 eV. No transition at that point up to 3.0 eV higher has a mean Kane energy of 1 eV.", "Some polarisation reaches 1 per μm at 2.00 eV, and at 2.16 eV all of them do, a spread of 0.16 eV. By axis, it is first reached at 2.00 eV along a, 2.02 eV along b and 2.16 eV along c.", "Up to 9 eV, the mean ε₂, smoothed, has peaks of 0.43 at 2.2 eV, 2.4 at 3.2 eV, 0.72 at 4.3 eV and 3.2 at 6.2 eV.", "Light of 589 nm lies above the direct gap, so the index there is the real part of a complex one, which we haven't tested and which can change fast with the wavelength. The mean index doesn't rise from 656 nm to 486, where it is 2.22 and 2.20, so it has no Abbe number.", "Sunlight (AM1.5G) offers 18.4 mA/cm² above the band gap of 1.85 eV, of which a film 500 nm thick on a mirror, with no reflection at its front, absorbs 11.3. With only the radiative loss of a perfect absorber with that gap, a film's efficiency would be 16.0%. That is as uncertain as the absorption near the edge.", "The shift exceeds the gap that it corrects, so the strength of the absorption near the edge is uncertain. Where that absorption is strong, the index is uncertain too, even at long wavelengths. In a magnet one shift for all transitions is crude, and those within an ion's own shell, which colour many such crystals, are missing. If p, d or f levels of Re form a band edge, spin–orbit coupling mixes them, which can brighten a weak or forbidden transition, though not one that parity forbids, and can shrink the spread between polarisations. The 4f electrons of Ho are held in the core, so every transition from or to them is missing, and the real crystal can absorb light below these onsets.", "HSE06 can hold up moments and open a false gap in a compound of a 4d or 5d metal that is really a metal, as many ruthenates and molybdates are.", "The remaining notes are on the crystal's structure and ground state.", "Without a U, the gap in r²SCAN of a compound with moments on an open d shell can be several times too narrow.", "The ground state leaves out spin–orbit coupling, which is strong on Re, and can change or remove the moments, and with them the order and any gap."]}, "run_times": {"this_property": ["Our DFT code, HSE06 single point with band energies (22 atoms, 36 k-points, bands at 4 k-points, spin-polarised): 6.8 min on 16 vCPUs (AMD EPYC).", "Our DFT code, r²SCAN single point with independent-particle optics, 2 runs (22 atoms, 128 k-points, spin-polarised): 77 s (1 k-point for the optics, 69 empty bands) and 13 min (103 empty bands) on 16 vCPUs (AMD EPYC).", "Together these used 5.7 vCPU-hours."]}}